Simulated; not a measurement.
{"formula": "Cu2FeF9", "space_group": "P-3m1", "property": "infrared spectrum", "method": {"name": "r²SCAN+U (U = 2.5 eV on Fe), from the harmonic vibrations at Γ and the Born charges, with those charges from Berry phases, and with the electronic permittivity in HSE06", "program": "dft", "known_error": "In our tests of r²SCAN on 200 measured infrared and Raman lines of 41 crystals, half of the frequencies were within 1.6% and nine in ten within 7%, soft ones worst, but no intensity was compared with a measurement; none of those tests was on a magnet."}, "notes": ["In our tests HSE06's electronic permittivity was 5% below the measured one in MnO, and 7 to 25% below PBEsol+U's in four oxides.", "By symmetry, the optical modes are 3A1g + 4Eg, seen in Raman spectra alone; 5A2u + 7Eu, seen in infrared spectra alone; and 2A1u + A2g, seen in neither.", "Only a few kinds of bond are examined in naming a mode's motion, so it may also stretch others.", "The lines are at their harmonic, transverse frequencies. Stability away from Γ wasn't calculated. Intensities are areas, averaged over directions and for a mole of the formula as it's written. A relative one has the largest as 100, and is null where symmetry forbids the line. Brackets give the direction of the field that is absorbed. Only the main shares of the kinetic energy are given.", "The remaining notes are on the crystal's structure and ground state.", "r²SCAN+U can choose the wrong magnetic order, or give one to a crystal that really has none."], "caution": "The crystal's structure or ground state is in some doubt; see the notes after the results.", "values": {"infrared_active_lines": 12, "strongest_line_cm-1": 559, "its_intensity_km_per_mol": 3300, "total_intensity_km_per_mol": 6116, "highest_polar_longitudinal_frequency_cm-1": 686, "lines": [{"frequency_cm-1": 33, "symmetry": "A1u", "relative_intensity": null, "raman_active": false, "kinetic_energy": "F 100%"}, {"frequency_cm-1": 50, "symmetry": "Eu (⊥ c)", "relative_intensity": 0, "raman_active": false, "kinetic_energy": "F 99%"}, {"frequency_cm-1": 81, "symmetry": "Eg", "relative_intensity": null, "raman_active": true, "kinetic_energy": "F 98%"}, {"frequency_cm-1": 81, "symmetry": "A2g", "relative_intensity": null, "raman_active": false, "kinetic_energy": "F 100%"}, {"frequency_cm-1": 177, "symmetry": "A1u", "relative_intensity": null, "raman_active": false, "kinetic_energy": "F 100%"}, {"frequency_cm-1": 177, "symmetry": "Eu (⊥ c)", "relative_intensity": 0, "raman_active": false, "kinetic_energy": "F 100%"}, {"frequency_cm-1": 231, "symmetry": "A2u (∥ c)", "relative_intensity": 4, "raman_active": false, "kinetic_energy": "F 79%, Fe 17%"}, {"frequency_cm-1": 234, "symmetry": "Eu (⊥ c)", "relative_intensity": 9, "raman_active": false, "kinetic_energy": "F 81%"}, {"frequency_cm-1": 241, "symmetry": "Eu (⊥ c)", "relative_intensity": 10, "raman_active": false, "kinetic_energy": "F 84%"}, {"frequency_cm-1": 245, "symmetry": "A2u (∥ c)", "relative_intensity": 5, "raman_active": false, "kinetic_energy": "F 82%, Cu 17%"}, {"frequency_cm-1": 247, "symmetry": "A1g", "relative_intensity": null, "raman_active": true, "kinetic_energy": "F 84%, Cu 16%"}, {"frequency_cm-1": 250, "symmetry": "Eg", "relative_intensity": null, "raman_active": true, "kinetic_energy": "F 94%"}, {"frequency_cm-1": 305, "symmetry": "Eu (⊥ c)", "relative_intensity": 0, "raman_active": false, "kinetic_energy": "Fe 53%, Cu 30%, F 17%"}, {"frequency_cm-1": 311, "symmetry": "Eg", "relative_intensity": null, "raman_active": true, "kinetic_energy": "Cu 80%, F 20%"}, {"frequency_cm-1": 328, "symmetry": "A1g", "relative_intensity": null, "raman_active": true, "kinetic_energy": "Cu 77%, F 23%"}, {"frequency_cm-1": 330, "symmetry": "A2u (∥ c)", "relative_intensity": 0, "raman_active": false, "kinetic_energy": "Fe 56%, Cu 28%, F 16%"}, {"frequency_cm-1": 492, "symmetry": "Eg", "relative_intensity": null, "raman_active": true, "kinetic_energy": "F 88%", "motion": "stretches Cu–F and Fe–F"}, {"frequency_cm-1": 513, "symmetry": "Eu (⊥ c)", "relative_intensity": 4, "raman_active": false, "kinetic_energy": "F 88%", "motion": "stretches Cu–F"}, {"frequency_cm-1": 557, "symmetry": "A2u (∥ c)", "relative_intensity": 53, "raman_active": false, "kinetic_energy": "F 84%", "motion": "stretches Cu–F and Fe–F"}, {"frequency_cm-1": 559, "symmetry": "Eu (⊥ c)", "relative_intensity": 100, "raman_active": false, "kinetic_energy": "F 84%", "motion": "stretches Cu–F"}, {"frequency_cm-1": 612, "symmetry": "A2u (∥ c)", "relative_intensity": 0, "raman_active": false, "kinetic_energy": "F 91%", "motion": "stretches Cu–F"}, {"frequency_cm-1": 620, "symmetry": "A1g", "relative_intensity": null, "raman_active": true, "kinetic_energy": "F 93%", "motion": "stretches Cu–F and Fe–F"}]}, "structure": {"cell": {"a": 5.324, "c": 6.519}, "sites": [["Cu", "2d", "1/3", "2/3", 0.3369], ["Fe", "1a", 0, 0, 0], ["F", "3f", 0.5, 0, 0.5], ["F", "6i", 0.1681, 0.8319, 0.1685]], "relaxed_in": "r²SCAN+U (U = 2.5 eV on Fe)", "starting_structure": "a calculated one, made by putting other elements into a structure from the Materials Project or the Crystallography Open Database and relaxing it with the learned potential PET-OMat"}, "ground_state": {"method": "r²SCAN+U", "program": "dft", "energy_above_hull_meV_per_atom": 26, "magnetic_order": "antiferromagnetic"}, "notes_on_the_results": {"notes": ["The Born charges, as means over directions and each element's atoms, are 3.39 for Cu, 4.57 for Fe and −1.26 for F. A line's dipole needn't follow from the mean Born charges, since their principal values run from −2.96 to −0.33 for F.", "The remaining notes are on the crystal's structure and ground state.", "The crystal has moments on Cu, which has no U, and in our tests on such compounds the gap in r²SCAN+U was typically a third of HSE06's."]}, "run_times": {"this_property": ["r²SCAN+U finite-difference Γ-point phonons with their ground state (24 atoms, 50 k-points, spin-polarised): 3.5 min on 16 vCPUs (Intel Xeon).", "r²SCAN+U single point with Berry-phase polarisation, 10 runs (24 atoms, 108 k-points, spin-polarised): 18 to 80 s each on 16 vCPUs (Intel Xeon), summing to 7.6 min.", "HSE06 single point (24 atoms, 36 k-points, spin-polarised): 4.9 min on 16 vCPUs (Intel Xeon).", "HSE06 DFPT permittivity and Born charges with their ground state (24 atoms, 36 k-points, further k-points of its own for the field's response, spin-polarised): 6.8 min on 32 vCPUs (Intel Xeon).", "Together these used 7.9 vCPU-hours."]}}